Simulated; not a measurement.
{"formula": "ZnF2", "space_group": "P4_2/mnm", "property": "relaxed structure and ground state", "method": {"name": "HSEsol", "program": "dft", "in_general": "The crystal is relaxed with density functional theory in a plane-wave PAW code, using HSEsol, a hybrid of PBEsol with a quarter of exact exchange at short range, with spin. DFT starts from a learned potential's guess (PET-MAD or PET-OMat) where that lies near the starting structure, and from the starting structure too where the guess goes far. A few collinear magnetic orders are tried wherever a moment survives, and the relaxation keeps the starting symmetry unless such an order lowers it. All this is at 0 K, for perfectly ordered crystals, without zero-point energy, spin–orbit coupling, a Hubbard U or long-range dispersion forces. Here r²SCAN relaxes each crystal first and searches its magnetic orders. HSEsol then relaxes it again on a coarser k-mesh, and its energy is corrected to the usual mesh by the change that r²SCAN shows between the two. In HSE06, where we tested it, that leaves an error of about 2 meV per atom in an insulator, and up to 20 in a metal. Where both functionals give a crystal no moments and a gap of over 0.15 eV, and r²SCAN shows that the coarser mesh displaces its structure, that is corrected in the same way.", "caveats": ["HSEsol keeps HSE06's screening length, which HSE06's authors chose partly by its agreement with 13 solids' measured band gaps, and this crystal may have been among them."]}, "values": {"volume_Å3_per_atom": 11.33, "density_g_per_cm3": 5.05, "formation_energy_eV_per_atom": -2.512, "band_gap_eV": 6.07, "least_direct_gap_eV": 6.08, "magnetic_order": "none"}, "structure": {"cell": {"a": 4.677, "c": 3.107}, "sites": [["Zn", "2a", 0, 0, 0], ["F", "4f", 0.3036, 0.3036, 0]], "relaxed_in": "HSEsol", "starting_structure": "a measured one from the Crystallography Open Database", "before_relaxation": {"space_group": "P4_2/mnm", "cell": {"a": 4.704, "c": 3.134}, "sites": [["Zn", "2a", 0, 0, 0], ["F", "4f", 0.3035, 0.3035, 0]]}}, "measured": ["Measured at 293 K: a = 4.704 Å and c = 3.134 Å (O'Toole and Streltsov, Acta Crystallographica B, 2001; COD 2103615). The relaxed volume is 2.0% smaller. In the measured cell, the relaxed fractional coordinates put every atom within 0.01 Å of its measured place."], "notes_on_the_results": {"notes": ["Relaxed ZnF₂: space group P4_2/mnm, 6 atoms in the primitive cell, 11.33 Å³ per atom, 5.05 g/cm³", "Neighbours: Zn has 6 F (2 at 2.01 and 4 at 2.03 Å) [ZnF₆ octahedron, angles 80 to 100°]. F has 3 Zn (1 at 2.01 and 2 at 2.03 Å). The shortest Zn–Zn distance is 3.11 Å.", "Formation energy: −2.512 eV per atom, from hcp Zn (space group P6_3/mmc) and F₂ molecules.", "Magnetism: no moments.", "r²SCAN had relaxed the crystal to 11.53 Å³ per atom.", "Band gap (HSEsol): 6.07 eV, indirect, from R to Γ. The least direct gap is 6.08 eV, at Γ. On this structure r²SCAN's gap is 4.32 eV, and direct."]}, "run_times": {"this_calculation": ["r²SCAN single point, 4 runs (6 atoms): from 3 s (54 k-points) to 13 s (512 k-points) on 4 vCPUs (Intel Xeon), summing to 32 s.", "r²SCAN relaxation (6 atoms, 128 k-points, 4 steps): 5 s on 4 vCPUs (Intel Xeon).", "HSEsol relaxation (6 atoms, 54 k-points, 4 steps): 14 s on 16 vCPUs (Intel Xeon).", "r²SCAN single point with band energies, 2 runs (6 atoms, 128 k-points): 3 s (bands at 108 k-points) and 6 s (bands at 27 k-points) on 4 vCPUs (Intel Xeon).", "HSEsol single point with band energies (6 atoms, 64 k-points, bands at 2 k-points): 7 s on 16 vCPUs (Intel Xeon).", "Together these used 8.7 vCPU-minutes."]}}